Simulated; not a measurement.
{"title": "On bare β-Ga₂O₃(010), one Ga atom takes 3 dmae", "sort": "removal by an acid", "process": "A model of a step in thermal atomic layer etching. Materials and reagents are varied systematically, so this pair needn't be a known or workable etch.", "surface": "bare β-Ga₂O₃(010). The reacting atom is one of the top Ga atoms, chosen for its low coordination. It starts with 3 O as neighbours.", "notation": "Each energy is that of its equation's right side less the left, so it's negative where energy is released. What isn't in square brackets is a gas. dmae is 2-dimethylaminoethoxide.", "series": [{"series": "On oxides, a metal atom takes 3 dmae", "what_changes": "the surface", "here": "bare β-Ga₂O₃(010)"}, {"series": "On bare β-Ga₂O₃(010), one Ga atom takes 3 of an anionic ligand", "what_changes": "the ligand", "here": "dmae"}, {"series": "On bare β-Ga₂O₃(010), one Ga atom takes one dmae after another", "what_changes": "their number", "here": 3}, {"series": "On oxides, a metal atom takes as many dmae as its valence", "what_changes": "the surface", "here": "bare β-Ga₂O₃(010)"}], "method": {"slab": "The slab was cut from the bulk crystal, with 6 planes, of which the lowest 2 are held. Its back is bare and relaxed. For this record DFT relaxed all but the 40 held atoms of the slab's 120 (Ga₄₈O₇₂), in a periodic cell of 11.59 by 12.21 Å at 104° (1.37 nm²) that is 27.5 Å high.", "dft": "Plane-wave PAW DFT in our DFT code, with a cutoff of 570 eV (around which the plane waves fade out), the Γ point alone, Gaussian smearing of 0.02 eV and a dipole correction. Each gas is one molecule in a box, at the same cutoff. Structures were converged on r²SCAN+rVV10's own forces, to 0.03 eV/Å unless a doubt says otherwise, by our optimiser, in which a learned potential only chooses the next point. Each energy is then a single point with a search for lower electronic states, magnetic ones included. The values in HSE06-D3(BJ), rev-vdW-DF2, RPBE and ωB97M-V are such single points on r²SCAN+rVV10's structures, and not those methods' own minima or saddles. RPBE has no dispersion term, so can put a state that dispersion binds, as it does a large adsorbed molecule, far too high.", "search": "Each changed surface was searched with the potential PET-MAD-S 1.6, learned from r²SCAN without spin, with D3(BJ) added, in 480 to 576 relaxations from random starts, short hot dynamics, ligands placed anew, hops of anions and hops of protons. Only forms in which every ligand is whole and bonded to the reacting atom, and no other metal atom has moved by over 1.6 Å, were counted. Those counts include a deeper search, from new starts and with more moves of anions, for the surface with 2 dmae on its Ga atom and 2 H on its O atoms, the surface with 3 dmae on its Ga atom and 3 H on its O atoms and the surface without its Ga atom and with 3 H in its place. The vacancy was also searched without the limit on moves, which gained 0.1 eV at most. Molecules' shapes and spins were searched with the learned potential OrbMol-v2. DFT relaxed the lowest one or few of each, and its own lowest is given. A lower form may exist.", "crystal": "The bulk crystal is Ga₂O₃ in the space group C2/m, relaxed in r²SCAN+rVV10, with a 7×7×4 mesh of k-points."}, "known_errors": ["This sort missed our check against whether acetylacetone etches oxide powders continuously, a little or not at all, which tests only an order. Over 9 cases, the energy of an atom's whole removal from one flat face in r²SCAN+rVV10 put 7 of 20 like pairs (35%) in the measured order, where the mark was 75% and chance gives 50%. So these energies alone don't tell which oxides an acid etches. No other acid was tested. Split afterwards, 4 of 6 pairs of one valence were right, but only 3 of the other 14. The likely reason is that these energies lack the entropy of the gas that is used up, and so favour a metal that takes more ligands.", "A search with twice the effort and another seed led DFT to a form of one of the changed surfaces over 0.1 eV lower in 11 of 46 repeated cases (by up to 1.33 eV). Those repeats were made without any deeper search. On halides, slabs with 1.5 to 2.1 times the atoms changed 12 cases' energies by 0.076 eV on average (2.1% of their mean size), and by at most 0.22. VASP, on the same structures and where it found the same total moments, changed 26 cases' energies by 0.035 eV on average (1.3% of their mean size), and by at most 0.18. A finer k-mesh changed 24 cases' energies by 0.007 eV on average (0.2% of their mean size), and by at most 0.08.", "With two or more ligands on the atom, one search alone can miss a far lower form. ", "Molecules and crystals passed our check of the changes between like cases, against measured or tabulated enthalpies, which include the vibrations that these energies lack. r²SCAN+rVV10's mean errors, with their shares of the enthalpies' mean size, were 0.17 eV (5%) for 19 sublimations of halides, 0.10 eV (9%) for 13 gaseous dimers and adducts, 0.31 eV (33%) for 9 gas reactions that each exchange two to four F for Cl (half of it from InF₃ alone) and 0.33 eV (35%) for 4 reactions that form gaseous acetylacetonates. In the first two groups its values mostly lie above the enthalpies. On r²SCAN+rVV10's structures the four shares were 4, 8, 50 and 52% in HSE06-D3(BJ); 11, 10, 39 and 46% in rev-vdW-DF2; 43, 42, 41 and 53% in RPBE; 4, 5, 35 and 24% in ωB97M-V.", "Energies are electronic ones, extrapolated to no smearing, with no zero-point, thermal or entropy terms and no spin–orbit coupling. They hold for this slab and coverage, and the slab's size wasn't varied for this case.", "These are differences between minima. No barrier was calculated, nor any decomposition of the ligands, and each gas is the one written molecule, though some would condense or form larger ones."], "doubts": ["Some of these results are doubtful; see the notes after them."], "values": [{"quantity": "energy to take up the last ligand from its acid", "definition": "[the surface with 2 dmae on its Ga atom and 2 H on its O atoms] + Hdmae → [the surface with 3 dmae on its Ga atom and 3 H on its O atoms]", "eV": {"r²SCAN+rVV10": -1.48, "HSE06-D3(BJ)": -1.23, "rev-vdW-DF2": -1.15, "RPBE": 0.78, "ωB97M-V": -1.54}, "agreement": "The 4 methods with dispersion agree on the sign, and span 0.39 eV, or 26% of r²SCAN+rVV10's value. RPBE, without dispersion, has the opposite sign to r²SCAN+rVV10."}, {"quantity": "energy for the atom to leave with its ligands", "definition": "[the surface with 3 dmae on its Ga atom and 3 H on its O atoms] → [the surface without its Ga atom and with 3 H in its place] + Ga(dmae)₃", "eV": {"r²SCAN+rVV10": 5.31, "HSE06-D3(BJ)": 5.04, "rev-vdW-DF2": 4.27, "RPBE": 0.06, "ωB97M-V": 5.51}, "agreement": "The 4 methods with dispersion agree on the sign, and span 1.24 eV, or 23% of r²SCAN+rVV10's value. RPBE, without dispersion, has the same sign as r²SCAN+rVV10."}, {"quantity": "energy of the whole removal from this site", "definition": "[the starting surface] + 3 Hdmae → [the surface without its Ga atom and with 3 H in its place] + Ga(dmae)₃", "eV": {"r²SCAN+rVV10": -3.56, "HSE06-D3(BJ)": -3.31, "rev-vdW-DF2": -3.23, "RPBE": -2.35, "ωB97M-V": -3.51}, "agreement": "The 4 methods with dispersion agree on the sign, and span 0.33 eV, or 9% of r²SCAN+rVV10's value. RPBE, without dispersion, has the same sign as r²SCAN+rVV10."}, {"quantity": "energy of the whole removal from the bulk crystal", "definition": "[one Ga atom's share of the bulk crystal] + 3 Hdmae → Ga(dmae)₃ + 1.5 H₂O", "eV": {"r²SCAN+rVV10": 0.42, "HSE06-D3(BJ)": 0.57, "rev-vdW-DF2": 0.3, "RPBE": 0.57, "ωB97M-V": 0.43}, "agreement": "The 4 methods with dispersion agree on the sign, and span 0.27 eV, or 64% of r²SCAN+rVV10's value. RPBE, without dispersion, has the same sign as r²SCAN+rVV10."}], "notes": ["With 2 dmae, 1 of the surface's own O has changed site. That state's energy includes this, on which the methods can differ much.", "In the search for the surface with 3 dmae on its Ga atom and 3 H on its O atoms, the learned potential met a form 0.68 eV below its own lowest, in which a ligand broke up or bonded to another atom than a metal's, and which DFT didn't calculate. That form was passed over, so the state may be metastable.", "With 3 dmae, 1 of the surface's own O has changed site. That state's energy includes this, on which the methods can differ much.", "Around the vacancy, 1 of the surface's own O has changed site. That state's energy includes this, on which the methods can differ much."], "states": {"about": "All of these are r²SCAN+rVV10's, unless a key names another method. An atom's number is its place in the cell, and a bonded neighbour is any atom within about 1.3 times the sum of the covalent radii. A slab's gap and edges are those of the whole thin slab at its k-points, surface states and underside included, so they aren't the material's own. Where a molecule has no bound empty level, its LUMO is a state of its box. The dipole is the whole cell's, and is positive where its positive end is on top. Numbers differ from state to state. Positions are those of the reacting atom, its ligands and their bonded neighbours, or of the atoms around a vacancy, with the vacuum along +z.", "each": [{"state": "the starting surface", "formula": "Ga₄₈O₇₂", "bonded_neighbours_Å": {"Ga104": "O111 1.73, O116 1.79, O98 1.83"}, "bonds_that_tie_it_to_the_surface_Å": {"Ga104": [1.73, 1.79, 1.83]}, "bader_charges_e": {"Ga104": 1.85}, "gap_eV": {"r²SCAN+rVV10": 1.92, "HSE06-D3(BJ)": 3.11}, "band_edges_from_the_vacuum_eV": {"r²SCAN+rVV10": {"highest_filled": -6.41, "lowest_empty": -4.48}, "HSE06-D3(BJ)": {"highest_filled": -7.19, "lowest_empty": -4.08}}, "dipole_e_Å": 0.0}, {"state": "the surface with 2 dmae on its Ga atom and 2 H on its O atoms", "formula": "Ga₄₈C₈H₂₂N₂O₇₄", "other_starts_relaxed_by_dft_lie_higher_by_eV": [0.07, 0.17, 0.19, 0.39], "bonded_neighbours_Å": {"Ga104": "O98 1.79, O116 1.80, O122 1.86, O139 1.89", "H121": "O118 1.04", "H138": "O111 0.97"}, "bonds_that_tie_it_to_the_surface_Å": {"Ga104": [1.79, 1.8]}, "ligands'_bonds_to_metal_atoms_Å": ["dmae: O122–Ga102 2.11, O122–Ga104 1.86, N125–Ga102 2.29", "dmae: O139–Ga85 2.15, O139–Ga104 1.89, N142–Ga108 2.15"], "rise_from_its_starting_place_Å": 0.17, "bader_charges_e": {"Ga104": 1.97, "O122": -1.22, "N125": -1.06, "O139": -1.22, "N142": -1.06, "sum over the ligands": -1.11}, "gap_eV": {"r²SCAN+rVV10": 1.96, "HSE06-D3(BJ)": 3.15}, "dipole_e_Å": 1.63}, {"state": "the surface with 3 dmae on its Ga atom and 3 H on its O atoms", "formula": "Ga₄₈C₁₂H₃₃N₃O₇₅", "other_starts_relaxed_by_dft_lie_higher_by_eV": [0.0, 0.0, 0.13], "bonded_neighbours_Å": {"Ga104": "O98 1.83, O116 1.88, O138 1.97, O122 1.99, O154 2.13", "H121": "O111 0.97", "H170": "O110 0.96", "H171": "O118 1.03"}, "bonds_that_tie_it_to_the_surface_Å": {"Ga104": [1.83, 1.88]}, "ligands'_bonds_to_metal_atoms_Å": ["dmae: O122–Ga102 2.00, O122–Ga104 1.99, N125–Ga102 2.45", "dmae: O138–Ga85 2.05, O138–Ga104 1.97, N141–Ga108 2.16", "dmae: O154–Ga101 2.07, O154–Ga104 2.13, N157–Ga101 2.53"], "rise_from_its_starting_place_Å": 0.42, "bader_charges_e": {"Ga104": 1.99, "O122": -1.22, "N125": -1.06, "O138": -1.21, "N141": -1.06, "O154": -1.21, "N157": -1.06, "sum over the ligands": -1.83}, "gap_eV": {"r²SCAN+rVV10": 2.01, "HSE06-D3(BJ)": 3.2}, "band_edges_from_the_vacuum_eV": {"r²SCAN+rVV10": {"highest_filled": -3.96, "lowest_empty": -1.95}, "HSE06-D3(BJ)": {"highest_filled": -4.72, "lowest_empty": -1.52}}, "dipole_e_Å": 1.86}, {"state": "Hdmae", "formula": "C₄H₁₁NO", "bonded_neighbours_Å": {"H1": "O2 0.97"}, "bader_charges_e": {"H1": 0.57, "O2": -1.14, "N5": -1.05}}, {"state": "the surface without its Ga atom and with 3 H in its place", "formula": "Ga₄₇H₃O₇₂", "other_starts_relaxed_by_dft_lie_higher_by_eV": [0.09, 0.23], "bonded_neighbours_Å": {"H120": "O98 0.98", "H121": "O110 0.97", "H122": "O115 0.97", "O98": "H120 0.98, Ga64 1.88, Ga88 1.96", "O115": "H122 0.97, Ga107 1.87, Ga86 2.17", "Ga85": "O99 1.89, O71 1.91, O93 1.95, O75 1.95, O114 1.97", "Ga88": "O109 1.82, O70 1.94, O98 1.96, O96 1.98, O113 2.21", "Ga86": "O111 1.84, O72 1.92, O94 2.00, O100 2.02, O115 2.17", "Ga101": "O109 1.77, O112 1.84, O99 1.89, O110 1.98", "O110": "H121 0.97, Ga103 1.92, Ga101 1.98", "Ga103": "O111 1.78, O97 1.87, O114 1.88, O110 1.92"}, "gap_eV": {"r²SCAN+rVV10": 1.98, "HSE06-D3(BJ)": 3.16}, "dipole_e_Å": 0.21}, {"state": "Ga(dmae)₃", "formula": "GaC₁₂H₃₀N₃O₃", "other_starts_relaxed_by_dft_lie_higher_by_eV": [0.08], "bonded_neighbours_Å": {"Ga1": "O34 1.83, O2 1.85, O18 1.86, N21 2.15, N5 2.19"}, "bader_charges_e": {"Ga1": 1.91, "O2": -1.22, "N5": -1.09, "O18": -1.22, "N21": -1.09, "O34": -1.23, "N37": -1.04}, "homo_lumo_gap_eV": {"r²SCAN+rVV10": 4.88, "HSE06-D3(BJ)": 5.3}}, {"state": "H₂O", "formula": "H₂O", "bonded_neighbours_Å": {"H1": "O2 0.96"}, "bader_charges_e": {"H1": 0.57, "O2": -1.14}}]}, "notes_on_the_results": {"doubts": ["In the surface with 3 dmae on its Ga atom and 3 H on its O atoms the ligands come within 2.0 Å of their periodic images, so its energy is that of a crowded layer."]}, "run_times": ["r²SCAN+rVV10 relaxation in our DFT code, with the learned potential PET-MAD choosing the steps, 16 runs (120 to 171 atoms): 57 to 147 s each on 16 vCPUs (AMD EPYC, Intel Xeon).", "r²SCAN+rVV10 single point in our DFT code, with a search for lower electronic states, 16 runs (120 to 171 atoms): 66 to 278 s each on 16 vCPUs (AMD EPYC, Intel Xeon).", "search for low forms with the learned potential PET-MAD and D3(BJ), 9 runs (122 to 171 atoms): 2,298 to 5,811 s each on 16 vCPUs (AMD EPYC).", "search for low forms with the learned potential PET-MAD and D3(BJ) (120 atoms): 2,287 s on 32 vCPUs (AMD EPYC).", "rev-vdW-DF2 single point in our DFT code, with a search for lower electronic states, 5 runs (120 to 171 atoms): 42 to 175 s each on 16 vCPUs (AMD EPYC, AMD EPYC 9755, Intel Xeon).", "RPBE single point in our DFT code, with a search for lower electronic states, 5 runs (120 to 171 atoms): 30 to 73 s each on 16 vCPUs (AMD EPYC, AMD EPYC 9755).", "HSE06-D3(BJ) single point in our DFT code, with a search for lower electronic states, 2 runs (120 to 122 atoms): 12 to 14 s each on one H200.", "ωB97M-V single point in our DFT code, with a search for lower electronic states, 2 runs (120 to 122 atoms): 27 to 41 s each on one H200.", "HSE06-D3(BJ) single point in our DFT code, with a search for lower electronic states (154 atoms): 702 s on 16 vCPUs (AMD EPYC 9755).", "ωB97M-V single point in our DFT code, with a search for lower electronic states (154 atoms): 1,684 s on 16 vCPUs (Intel Xeon 6975P-C).", "HSE06-D3(BJ) single point in our DFT code, with a search for lower electronic states, 2 runs (122 to 171 atoms): 21 to 30 s each on one H100.", "ωB97M-V single point in our DFT code, with a search for lower electronic states, 2 runs (122 to 171 atoms): 35 to 36 s each on one H100.", "search for a molecule's low forms with the learned potential OrbMol-v2, 3 runs (3 to 49 atoms): 8 to 259 s each on 8 vCPUs (AMD EPYC, Intel Xeon).", "r²SCAN+rVV10 relaxation of a molecule in our DFT code, with the learned potential OrbMol-v2 choosing the steps, 4 runs (3 to 49 atoms): 14 to 161 s each on 16 vCPUs (AMD EPYC, Intel Xeon).", "r²SCAN+rVV10 single point of a molecule in our DFT code, with a search for lower electronic states, 2 runs (3 to 17 atoms): 32 to 51 s each on 8 vCPUs (AMD EPYC).", "rev-vdW-DF2 single point of a molecule in our DFT code, with a search for lower electronic states, 2 runs (3 to 17 atoms): 18 to 31 s each on 8 vCPUs (AMD EPYC).", "RPBE single point of a molecule in our DFT code, with a search for lower electronic states, 2 runs (3 to 17 atoms): 11 to 18 s each on 8 vCPUs (AMD EPYC).", "HSE06-D3(BJ) single point of a molecule in our DFT code, with a search for lower electronic states (17 atoms): 17 s on one H200.", "ωB97M-V single point of a molecule in our DFT code, with a search for lower electronic states (17 atoms): 19 s on one H200.", "r²SCAN+rVV10 single point of a molecule in our DFT code, with a search for lower electronic states, 2 runs (49 atoms): 140 to 204 s each on 16 vCPUs (Intel Xeon).", "rev-vdW-DF2 single point of a molecule in our DFT code, with a search for lower electronic states (49 atoms): 83 s on 16 vCPUs (Intel Xeon).", "RPBE single point of a molecule in our DFT code, with a search for lower electronic states (49 atoms): 67 s on 16 vCPUs (Intel Xeon).", "HSE06-D3(BJ) single point of a molecule in our DFT code, with a search for lower electronic states (49 atoms): 18 s on one H100.", "ωB97M-V single point of a molecule in our DFT code, with a search for lower electronic states (49 atoms): 28 s on one H100.", "HSE06-D3(BJ) single point of a molecule in our DFT code, with a search for lower electronic states (3 atoms): 20 s on 8 vCPUs (AMD EPYC).", "ωB97M-V single point of a molecule in our DFT code, with a search for lower electronic states (3 atoms): 66 s on 8 vCPUs (AMD EPYC).", "r²SCAN+rVV10 single point of the bulk crystal in our DFT code, with a search for lower electronic states (10 atoms): 12 s on 16 vCPUs (AMD EPYC).", "rev-vdW-DF2 single point of the bulk crystal in our DFT code, with a search for lower electronic states (10 atoms): 10 s on 16 vCPUs (AMD EPYC).", "RPBE single point of the bulk crystal in our DFT code, with a search for lower electronic states (10 atoms): 10 s on 16 vCPUs (AMD EPYC).", "HSE06-D3(BJ) single point of the bulk crystal in our DFT code, with a search for lower electronic states (10 atoms): 19 s on one H100.", "ωB97M-V single point of the bulk crystal in our DFT code, with a search for lower electronic states (10 atoms): 25 s on one H100."]}